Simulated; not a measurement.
{"formula": "Tl2HgGeCl6", "space_group": "P-1", "property": "orbital make-up of the electronic states", "method": {"name": "r²SCAN+rVV10, with Löwdin's projections of the states", "program": "our DFT code", "known_error": "In our tests on 61 crystals, our DFT code and VASP agreed within 0.05 eV on a centre and 1 point on a share nine times in ten, but another choice of orbitals often changes a share by 10 to 60% of itself, and typically moves a centre by 0.1 eV, or by 0.3 for an early metal's d and 0.7 for a metal's p."}, "notes": ["Our DFT code projects the states on free atoms' orbitals, made orthogonal by Löwdin's method, and our own script averages over energy, so counts and shares are approximate.", "A shell's centre is the mean energy of the middle 80% of its filled states, over all its element's atoms, and its marks are the means around their 10% and 90% points. Its count includes its share of the bonds, so a formally empty shell has one too.", "Energies are from the valence-band top, and states are counted down to −17 eV. A shell may have gaps between its marks, so its centre is a mean and needn't be a level. Weight in a distant band can pull a mark far out, and the centre too.", "The shares of the highest filled and the lowest empty state are means over any states that are degenerate with them. Those within 0.3 eV can differ, since a flatter band nearby can outweigh that state.", "These states are calculated without spin–orbit coupling, which would split Hg 5d and Tl 6p.", "The remaining notes are on the crystal's structure and ground state.", "Without spin–orbit coupling, the gap in r²SCAN+rVV10 of a halide of Tl or Pb is typically about 10% too narrow."], "caution": "Some of these results are doubtful; see the notes after them.", "values": {"filled_shells": {"Tl 6s": {"electrons_per_atom": 2.0, "centre_eV": -4.08, "lower_mark_eV": -5.2, "upper_mark_eV": -1.6}, "Tl 6p": {"electrons_per_atom": 0.7, "centre_eV": null, "lower_mark_eV": null, "upper_mark_eV": -2.4}, "Hg 5d": {"electrons_per_atom": 10.0, "centre_eV": -6.51, "lower_mark_eV": -6.9, "upper_mark_eV": -4.6}, "Ge 4s": {"electrons_per_atom": 1.9, "centre_eV": -6.14, "lower_mark_eV": -10.3, "upper_mark_eV": -0.4}, "Ge 4p": {"electrons_per_atom": 1.5, "centre_eV": null, "lower_mark_eV": null, "upper_mark_eV": -2.7}, "Cl 3p": {"electrons_per_atom": 5.5, "centre_eV": -2.94, "lower_mark_eV": -5.4, "upper_mark_eV": -1.7}}, "shares_within_0.3_eV_of_the_valence_band_top_percent": {"Cl 3p": 64, "Ge 4s": 26, "Hg 5d": 5, "Tl 6p": 1, "the rest": 3}, "shares_within_0.3_eV_of_the_conduction_band_bottom_percent": {"Ge 4p": 24, "Cl 3p": 20, "Ge 4s": 1, "Tl 6p": 1, "the rest": 54}, "shares_of_the_highest_filled_state_percent": {"Cl 3p": 65, "Ge 4s": 25, "Hg 5d": 5, "the rest": 5}, "shares_of_the_lowest_empty_state_percent": {"Ge 4p": 26, "Cl 3p": 17, "Tl 6p": 1, "the rest": 56}}, "structure": {"cell": {"a": 7.163, "b": 7.179, "c": 7.309, "alpha": 118.77, "beta": 119.34, "gamma": 90.24}, "sites": [["Tl", "2i", 0.2592, 0.7377, 0.4994], ["Hg", "1a", 0, 0, 0], ["Ge", "1e", 0.5, 0.5, 0], ["Cl", "2i", 0.1887, 0.6854, 0.9984], ["Cl", "2i", 0.274, 0.2747, 0.5083], ["Cl", "2i", 0.299, 0.1747, 0.9705]], "relaxed_in": "r²SCAN+rVV10", "starting_structure": "a calculated one from the Alexandria database"}, "ground_state": {"method": "r²SCAN+rVV10", "program": "our DFT code", "energy_above_hull_meV_per_atom": 64, "magnetic_order": "none"}, "notes_on_the_results": {"notes": ["Part of Tl 6p lies far down, among the s bands, which pull its lower mark down to −15.6 eV, and can pull its centre too, which comes out at −5.82 eV, so neither is given as a value.", "Part of Ge 4p lies far down, among the s bands, which pull its lower mark down to −15.4 eV, and can pull its centre too, which comes out at −6.13 eV, so neither is given as a value.", "The rest of the states lies in shells that aren't named, such as most elements' outer s, or in no orbital, as between the atoms. At the conduction-band bottom it is so large that the named shells are a poor description. Most metals' empty p shells aren't projected on, so their neighbours' counts and shares take in part of that weight.", "The remaining notes are on the crystal's structure and ground state.", "The crystal's relaxation began in space group P1 with 10 atoms in the primitive cell, and ended within 0.03 Å of the higher symmetry of space group P-1."]}, "run_times": {"this_property": ["Our DFT code, r²SCAN+rVV10 single point with density of states (10 atoms, 5×5×5 k-mesh, 1,100-point k-mesh for the density of states): 72 s on 16 vCPUs (Intel Xeon)."]}}